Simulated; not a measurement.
{"step": "Si(CH3)2(N(C(CH3)(NCH(CH3)2))(CH(CH3)2))* → iPr-amd* + Si(CH3)2*", "abbreviations": {"iPr-amd": "N,N'-diisopropylacetamidinate, C8H17N2"}, "face": "Co(0001)", "about": "Part of a network of reactions for the thermal atomic layer deposition of Co on itself. The slab was cut from the crystal at rev-vdW-DF2's lattice (a = 2.478, c = 4.003 Å), and is 6.0 Å thick, with its lowest 50% of atoms held. It's a magnet in rev-vdW-DF2, with up to 1.7 μB on an atom, and the learned potentials that proposed its structures take no spin. In rev-vdW-DF2's tests of this slab with Cl, CO and an adatom, a finer k-mesh than the energies' moved an energy of adsorption by up to 0.02 eV (1.2%), a wider cell (where the site was the same) by 0.01 eV (0.7%), and more held layers by 0.02 eV (0.9%), where the percentages are of those energies' mean size. r²SCAN+rVV10 makes the clean slab a stronger magnet than rev-vdW-DF2 does (1.80 μB an atom against 1.67), and can stand apart on it: counted from CH₄ and H₂, it puts a C atom 0.67 eV higher, against at most 0.13 on the pure metals without spin.", "method": "Plane-wave PAW DFT in our DFT code. rev-vdW-DF2 made the structures and vibrations, from starts that learned potentials proposed, and r²SCAN+rVV10, optB88-vdW and RPBE are single points on those structures. optB88-vdW is close kin to rev-vdW-DF2, so their agreement shows little, and RPBE has no dispersion, so it binds large fragments too weakly. A star marks what is adsorbed. Each fragment is alone in its cell on a clean face, where a film that grows is crowded and rough. Energies are electronic, with no zero-point energy unless they say so. The slab is Co100, with its lowest 50 atoms held, in a cell of 1.33 nm² by 25 Å, with a dipole correction. Its k-mesh is 2×2 shifted for structures and 2×2 shifted for energies, which are extrapolated from a Gaussian smearing of 0.2 eV. Each energy had a search for lower electronic states. rev-vdW-DF2's also tested for a magnet, and the other methods have spin only where it found one. Wavenumbers are with the slab held still, so by the reduced mass the stretch of a bond to one of its atoms is too low, by up to about half where that atom is much the lighter. Reactants and products are each at their lowest found, and apart, from runs that aren't among those timed here. Atoms count as bonded within 1.22 times the sum of their covalent radii plus 0.1 Å, and hollows of different stacking aren't told apart.", "search": "The learned potential PET-MAD began 18 scans and 40 guesses with the bonds half made, and refined the lowest, which it also tried at 24 other places. Another learned potential climbed from 32 copies of the lowest tops. DFT tried 3 of the lowest paths, and a lower one may exist. Moves between sites and conformers are taken to be faster than the step. One calculator jumped between all these structures, which is the likely cause of any warning on its trajectory's energy.", "known_errors": ["Against 15 barriers of small molecules on Ru, Rh, Ir and NiAl, derived from measurements (three are those of functionals that match molecular beams, one of them RPBE), the mean absolute error was 0.41 eV (46% of the mean size) in rev-vdW-DF2, 0.50 (55%) in r²SCAN+rVV10, 0.35 (39%) in optB88-vdW and 0.16 (18%) in RPBE. On average rev-vdW-DF2 put the 7 from the gas 0.56 eV (77%) too low, the 5 splittings on the surface 0.29 eV (31%) too low and the 3 recombinations 0.28 eV (22%) too high. In rev-vdW-DF2, 29 differences between them of over 0.2 eV (0.87 on average) were 58% off, and 86% had the right sign. So rev-vdW-DF2 missed our pass mark (0.2 eV and 25%, with differences under 50% off and 85% right in sign). RPBE met it. Trends between faces are barely tested. No measured case had a halogen, a precursor or a large ligand, or was on Mo or a silicide.", "A random 162 steps were searched again on PET-MAD alone, about three times as hard and from another seed. In rev-vdW-DF2 its top was over 0.1 eV lower (about 14% of a typical barrier) in 24, and that much higher in 11. Only 10 of the lower ones were converged saddles that lead to the products, and those were at most 0.5 eV lower.", "As a test of the program alone, VASP made r²SCAN+rVV10 single points on the same structures for 1099 steps of smaller fragments without spin. Its barriers differed from our DFT code's by a mean 0.004 eV (0.6% of their mean size), and by at most 0.03."], "outcome": "The top is a saddle that was converged on DFT's forces, with a negative curvature along its mode. DFT relaxations from its two sides gave the structures before and after it. Those could stop at 0.05 eV/Å, so either may be a shelf and no true minimum.", "top_above_the_reactants_eV": {"rev-vdW-DF2": 0.67, "r²SCAN+rVV10": 0.69, "optB88-vdW": 0.69, "RPBE": 0.75, "range": "0.08 eV, 11% of their mean size (0.02 eV without RPBE)"}, "reaction_energy_eV": {"rev-vdW-DF2": -0.28, "r²SCAN+rVV10": -0.32, "optB88-vdW": -0.21, "RPBE": -0.54, "range": "0.33 eV, 98% of their mean size (0.11 eV without RPBE)", "signs": "agree"}, "rates": {"about": "By transition-state theory, at kT/h over the highest in free energy of the top and the two sides, with no tunnelling, diffusion or count of equivalent paths. Where two fragments meet, a constant is per site, and is to be multiplied by both coverages. The adsorbate's atoms vibrate harmonically on a rigid slab, with imaginary modes and those under 50 cm⁻¹ raised to that, which understates the entropy of what is loosely bound.", "°C": [200, 300, 400], "forward": {"rev-vdW-DF2_zero_point_change_to_the_top_eV": -0.05, "rev-vdW-DF2_prefactor_over_the_top_at_300_°C_per_s": "7.1e+12", "log10_rate_constant_per_s": {"rev-vdW-DF2": [6.2, 7.4, 8.2], "r²SCAN+rVV10": [5.9, 7.2, 8.1], "optB88-vdW": [6.0, 7.2, 8.1], "RPBE": [5.3, 6.6, 7.6], "range": [0.9, 0.8, 0.6], "range_without_RPBE": [0.3, 0.2, 0.1]}}, "backward": {"rev-vdW-DF2_zero_point_change_to_the_top_eV": 0.02, "rev-vdW-DF2_prefactor_over_the_top_at_300_°C_per_s": "2.7e+11", "log10_rate_constant_per_s": {"rev-vdW-DF2": [1.2, 3.0, 4.2], "r²SCAN+rVV10": [0.6, 2.4, 3.7], "optB88-vdW": [1.7, 3.4, 4.6], "RPBE": [-2.5, -0.1, 1.6], "range": [4.2, 3.5, 3.0], "range_without_RPBE": [1.1, 1.0, 0.9]}}}, "in_rev-vdW-DF2": {"apart": {"Si(CH3)2(N(C(CH3)(NCH(CH3)2))(CH(CH3)2))*": "N to 1 Co (×2); Si to 3 Co", "iPr-amd*": "N to 2 Co; H to 1 Co; N to 1 Co", "Si(CH3)2*": "Si to 3 Co"}, "along_the_path": {"before": {"eV_against_the_top_on_the_structures_mesh": -0.38, "parting_N17–Si28_Å": 1.89, "bonded": "N to 1 Co; Si to 3 Co"}, "top": {"eV_against_the_top_on_the_structures_mesh": 0.0, "parting_N17–Si28_Å": 2.62, "bonded": "N to 1 Co (×2); Si to 3 Co"}, "after": {"eV_against_the_top_on_the_structures_mesh": -0.79, "parting_N17–Si28_Å": 4.79, "bonded": "N to 1 Co; N to 2 Co; H to 1 Co; Si to 3 Co"}}, "at_the_top": {"bonds_to_the_slab_Å": {"N6–Co(s)": [2.04], "N17–Co(s)": [2.05], "Si28–Co(s)": [2.29, 2.44, 2.61]}, "own_bonds_Å": {"C1–C5": 1.52, "C5–N6": 1.34, "N6–C7": 1.49, "C7–C9": 1.52, "C7–C13": 1.53, "C5–N17": 1.36, "N17–C18": 1.5, "C18–C20": 1.53, "C18–C24": 1.55, "Si28–C29": 1.9, "Si28–C33": 1.91}, "bader_charge_e": -0.22, "bader_charges_e": {"C1": 0.01, "C5": 0.96, "N6": -1.07, "C7": 0.34, "C9": 0.0, "C13": 0.0, "N17": -1.09, "C18": 0.32, "C20": 0.01, "C24": 0.02, "Si28": 1.58, "C29": -0.68, "C33": -0.69}, "work_function_eV": {"clean": 5.22, "with_it": 3.69}, "d_band_centre_of_the_bonded_atoms_when_clean_eV": -1.39, "moment_of_the_cell_μB": {"clean": 165.6, "with_it": 164.23}, "largest_move_of_a_slab_atom_Å": 0.27, "wavenumbers_cm-1": "165i 43 55 65 80 92 109 118 122 145 152 172 175 180 183 194 206 219 221 231 244 281 293 303 317 347 360 398 423 453 469 502 511 582 612 631 676 689 714 740 755 802 825 851 868 896 912 927 941 981 999 1008 1067 1076 1102 1112 1125 1154 1195 1208 1258 1276 1281 1313 1336 1342 1348 1353 1360 1371 1376 1382 1383 1387 1390 1395 1403 1410 1421 1424 1437 1442 1457 1461 1471 2699 2762 2794 2801 2912 2919 2945 2948 2949 2957 2959 2973 2983 2986 3002 3005 3009 3015 3023 3033 3059 3063 3150", "structure_Å": "C1 0.00 0.00 4.39; H2 1.07 0.14 4.60; H3 -0.56 0.72 5.02; H4 -0.27 -1.00 4.73; C5 -0.31 0.22 2.92; N6 0.21 1.27 2.28; C7 1.01 2.19 3.13; H8 0.62 2.12 4.16; C9 0.85 3.66 2.78; H10 1.49 3.97 1.91; H11 1.22 4.29 3.60; H12 -0.19 3.95 2.57; C13 2.49 1.81 3.15; H14 2.65 0.75 3.39; H15 3.05 2.43 3.87; H16 2.95 1.99 2.15; N17 -1.16 -0.63 2.28; C18 -1.50 -1.96 2.89; H19 -2.19 -2.39 2.14; C20 -0.30 -2.90 2.98; H21 0.32 -2.88 2.05; H22 -0.64 -3.94 3.12; H23 0.39 -2.65 3.80; C24 -2.28 -1.97 4.23; H25 -2.62 -0.97 4.53; H26 -1.69 -2.38 5.05; H27 -3.18 -2.60 4.13; Si28 -3.34 0.77 1.95; C29 -2.82 2.07 3.23; H30 -3.72 2.71 3.35; H31 -2.60 1.61 4.21; H32 -2.00 2.71 2.90; C33 -4.63 -0.22 2.96; H34 -5.60 0.26 2.72; H35 -4.46 -0.13 4.04; H36 -4.73 -1.27 2.67; Co(s) 0.04 1.55 0.27; Co(s) -1.25 -0.61 0.24; Co(s) -4.92 1.55 0.02; Co(s) -3.72 -0.62 -0.02; Co(s) -2.47 1.57 -0.02"}}, "notes": ["Whatever has over nine atoms other than H is in a wider cell than the rest. Each energy is taken against its own cell's clean slab."], "doubts": ["Some of these results are doubtful; see the notes after them."], "notes_on_the_results": {"doubts": ["The top changes the cell's moment by -1.4 μB in rev-vdW-DF2, but by +0.8 in r²SCAN+rVV10, so their magnetic states may differ."]}, "run_times": ["a search for a fragment's poses with the learned potential PET-MAD (136 atoms): 1,520 s on 16 vCPUs (AMD EPYC).", "a search for a step's saddles with the learned potential PET-MAD (136 atoms): 1,282 s on 16 vCPUs (AMD EPYC).", "rev-vdW-DF2 search for a saddle and its ends in our DFT code, with the learned potential PET-MAD choosing the steps, 2 runs (136 atoms): 2,732 to 5,250 s each on 16 vCPUs (AMD EPYC, Intel Xeon).", "rev-vdW-DF2 relaxation of a slab in our DFT code (100 atoms): 225 s on 16 vCPUs (AMD EPYC).", "rev-vdW-DF2 single point on a slab in our DFT code, with a search for lower electronic states, 3 runs (100 to 136 atoms): 552 to 1,233 s each on 16 vCPUs (Intel Xeon).", "r²SCAN+rVV10 single point on a slab in our DFT code, with a search for lower electronic states, 2 runs (100 to 136 atoms): 836 to 1,588 s each on 16 vCPUs (Intel Xeon).", "optB88-vdW single point on a slab in our DFT code, with a search for lower electronic states, 2 runs (100 to 136 atoms): 289 to 454 s each on 16 vCPUs (AMD EPYC, Intel Xeon).", "RPBE single point on a slab in our DFT code, with a search for lower electronic states, 2 runs (100 to 136 atoms): 297 to 387 s each on 16 vCPUs (AMD EPYC, Intel Xeon).", "searches for saddles and their ends with a learned potential, and not DFT (136 atoms): 28 s on one shared H100.", "rev-vdW-DF2 force constants of an adsorbate by finite differences in our DFT code, 6 runs (136 atoms): 1,656 to 6,652 s each on 16 vCPUs (AMD EPYC, Intel Xeon)."]}